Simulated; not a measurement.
{"series": "Co in place of Al at the dislocations of AlN", "what_changes": "the dislocation", "about": "These values are gathered from the members' own records, and the series may have further members that aren't given here. A pair of members is compared in the methods that have both. The methods disagree on it if two put it in opposite orders, each by more than any stated margin, and it's otherwise too close to tell if one is within that margin. Signs are counted likewise. A percentage is null where the mean size is within the margin. Agreement between methods doesn't show that they're right.", "quantities": [{"quantity": "the binding energy at the best place found, with the Fermi level at mid-gap unless a note says otherwise, in eV (positive for attraction)", "methods_and_checks": ["Plane-wave PAW DFT, on periodic arrays of dislocations 1 to 4 nm apart. r²SCAN relaxed the structures, and the other methods are single points. This kind of calculation missed its small check against measurements. In Si, r²SCAN binds neutral O 44% and neutral B 90% more strongly than measured, and neutral Au 53% more weakly, though measurements average over sites. A weaker check of sites, mostly against images of nitride alloys, passed with 9 of 10: in eight cases in GaN, AlN and diamond (four from one experiment) r²SCAN puts the solute on the observed side of the core, as its size alone would, and in GaN it picks the dislocation that gathers more Al, but not the one that gathers more Mg. Binding energies in other hosts, and the charge levels, are unchecked."], "members": [{"member": "perfect basal screw dislocation (shuffle set)", "note": "Its charge is −1 at the core and −1 in the perfect crystal.", "r²SCAN": 0.99, "HSE06": 0.94, "dielectric-dependent r²SCAN hybrid": 0.99}, {"member": "threading edge (a-type) dislocation (4 ring)", "note": "Its charge is −1 at the core and −1 in the perfect crystal. Its record lists doubts.", "r²SCAN": 1.32, "HSE06": 1.27, "dielectric-dependent r²SCAN hybrid": 1.33}, {"member": "threading screw (c-type) dislocation", "note": "Its charge is −1 at the core and −1 in the perfect crystal. The main value in the dielectric-dependent r²SCAN hybrid is for another structure at the core, which was relaxed with 3 μB, while r²SCAN's has 1.", "r²SCAN": 2.09, "HSE06": 1.48, "dielectric-dependent r²SCAN hybrid": 1.19}, {"member": "threading mixed (a+c) dislocation", "note": "Its charge is −1 at the core and −1 in the perfect crystal. Its record lists doubts.", "r²SCAN": 1.38, "HSE06": 1.17, "dielectric-dependent r²SCAN hybrid": 1.13}], "agreement": {"margin": 0.03, "all methods": {"on_each_member's_sign": {"agree": 4, "disagree": 0}, "on_each_pair's_order": {"agree": 4, "disagree": 2}}, "HSE06 against r²SCAN": {"on_each_member's_sign": {"agree": 4, "disagree": 0}, "on_each_pair's_order": {"agree": 5, "disagree": 1}, "mean_difference": -0.23, "mean_absolute_difference_as_percent_of_the_mean_size": 15.9, "mean_absolute_difference_in_changes_between_members_as_percent_of_their_mean_size": 54.8}, "dielectric-dependent r²SCAN hybrid against r²SCAN": {"on_each_member's_sign": {"agree": 4, "disagree": 0}, "on_each_pair's_order": {"agree": 4, "disagree": 2}, "mean_difference": -0.285, "mean_absolute_difference_as_percent_of_the_mean_size": 20.1, "mean_absolute_difference_in_changes_between_members_as_percent_of_their_mean_size": 88.7}}}]}